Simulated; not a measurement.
{"formula": "LaFe2Al2B", "space_group": "P4/mmm", "property": "relaxed structure and formation energy", "method": {"name": "r²SCAN", "program": "dft", "known_error": "On magnetic metals in our tests, it missed measured formation enthalpies by 0.08 eV per atom and volumes by 2% on average. Its competing phases and elements may have used any of our builds. Put on one zero, their energies agreed within 0.13 meV per atom in nine of ten, but about one magnetic run in fifty ended in another state."}, "notes": ["A learned potential took the relaxation's first steps, and DFT finished it. No distortion of lower symmetry was looked for, except any that an order of spins or orbitals brings, so the crystal may be unstable against one.", "The hull is built from a list of measured and predicted phases of these elements, in the same method. Most of those were relaxed by a learned potential and then loosely by DFT, which in a few left the potential's cell as it was.", "In our tests the cohesive energies of 22 transition metals missed by 0.4 eV per atom on average, and a compound carries its elements' errors in proportion.", "The states at the Fermi level are averaged over about 0.1 eV.", "Our list of phases has no other structure of this formula, so none was compared.", "r²SCAN puts the magnetic metals Cr, Fe and Co too low in energy beside many of their compounds, so one that has been made can seem unstable, most of all where that element is among its competing phases. In our tests, the formation energies of CoSb, Co₂P, Zr₂Co, HfCo₂, FeGe, FeSi and Cr₃Si lay about 0.1 to 0.2 eV per atom above measured ones, but those of Pt's alloys with Cr or Fe (CrPt₃, FePt, FePt₃ and Fe₃Pt) lay about as far below.", "r²SCAN can give a metal moments that are too large, or that the real one lacks, and can choose the wrong order."], "caution": "Some of these results are doubtful; see the notes after them.", "structure": {"cell": {"a": 4.063, "c": 5.776}, "sites": [["La", "1a", 0, 0, 0], ["Fe", "2e", 0, 0.5, 0.5], ["Al", "2h", 0.5, 0.5, 0.2507], ["B", "1b", 0, 0, 0.5]], "relaxed_in": "r²SCAN", "before_relaxation": {"source": "a calculated one, made by putting other elements into a structure from the Materials Project or the Crystallography Open Database and relaxing it with the learned potential PET-OMat", "space_group": "P4/mmm", "cell": {"a": 4.008, "c": 5.735}, "sites": [["La", "1a", 0, 0, 0], ["Fe", "2e", 0, 0.5, 0.5], ["Al", "2h", 0.5, 0.5, 0.2561], ["B", "1b", 0, 0, 0.5]]}}, "values": {"formation_energy_eV_per_atom": -0.287, "energy_above_hull_meV_per_atom": 111, "cohesive_energy_eV_per_atom": 4.73, "band_gap_eV": 0.0, "states_at_fermi_level_per_eV_per_atom": 0.37, "unenhanced_sommerfeld_coefficient_mJ_per_K2_per_mol_of_atoms": 0.87, "density_g_per_cm3": 5.49, "volume_Å3_per_atom": 15.9, "magnetic_order": "antiferromagnetic", "kind_of_order_is_decided_in_this_method": true, "net_moment_μB_per_formula_unit": 0.0, "dimensions_of_bonding": 3, "is_polar": false, "nearest_neighbours_Å": {"Fe–B": 2.03, "Fe–Al": 2.49, "La–B": 2.89}, "neighbours": {"La": "2 B at 2.89 Å (180° apart) and 8 Al at 3.22 Å", "Fe": "2 B at 2.03 Å (180° apart), 4 Al at 2.49 Å and 4 Fe at 2.87 Å", "Al": "4 Fe at 2.49 Å, 2 Al at 2.88 and 2.90 Å, 4 B at 3.21 Å and 4 La at 3.22 Å", "B": "4 Fe at 2.03 Å and 2 La at 2.89 Å [BFe₄La₂ octahedron]"}, "shortest_distances_of_other_pairs_Å": {"La–Fe": 3.53}, "lowest_mixture_of_other_formulas": [{"formula": "LaAl2", "space_group": "Fd-3m", "share_of_atoms": 0.375, "formation_energy_eV_per_atom": -0.541, "structure_is_from": "the Materials Project"}, {"formula": "Fe5Al", "space_group": "C2/m", "share_of_atoms": 0.25, "formation_energy_eV_per_atom": -0.138, "structure_is_by_analogy": true}, {"formula": "LaB4", "space_group": "P4/mbm", "share_of_atoms": 0.208, "formation_energy_eV_per_atom": -0.623, "structure_is_from": "the Materials Project"}, {"formula": "Fe3Al", "space_group": "R-3m", "share_of_atoms": 0.167, "formation_energy_eV_per_atom": -0.188, "structure_is_from": "our own calculations"}], "energy_above_that_mixture_meV_per_atom": 111}, "notes_on_the_results": {"notes": ["The formation energy is relative to double hcp La, ferromagnetic bcc Fe, fcc Al and α-rhombohedral B.", "In its magnetic order, a distortion strains the crystal by up to 1.0%, which is averaged out in the structure that is given."]}, "run_times": {"relaxation_and_ground_state": ["The learned potential PET-OMat, first guess at the structure, which DFT may not use (6 atoms): 10 s on 4 vCPUs (AMD EPYC).", "r²SCAN single point, 19 runs: from 3 s (6 atoms, 96 k-points, spin-polarised) to 61 s (12 atoms, 432 k-points, spin-polarised) on 4 vCPUs, summing to 6.7 min.", "r²SCAN relaxation (6 atoms, 392 k-points, spin-polarised, 7 steps): 43 s on 4 vCPUs (Intel Xeon Platinum 8175M).", "r²SCAN relaxation, 3 runs (spin-polarised): from 13 s (12 atoms, 200 k-points, 6 steps) to 26 s (24 atoms, 5×5×5 k-mesh, 7 steps) on 16 vCPUs (AMD EPYC), summing to 65 s.", "r²SCAN single point, 2 runs (6 atoms, spin-polarised, light settings): 11 s (392 k-points) and 36 s (400 k-points) on 4 vCPUs.", "r²SCAN single point with band energies (12 atoms, 432 k-points, bands at 189 k-points, spin-polarised): 89 s on 4 vCPUs (Intel Xeon 6975P-C).", "Together these used 57 vCPU-minutes."]}}